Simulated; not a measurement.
{"formula": "Tl2AgUBr8", "space_group": "P2/m", "property": "orbital make-up of the electronic states", "method": {"name": "r²SCAN+U (U = 1 eV on uranium), with Löwdin's projections of the states", "program": "dft", "known_error": "We haven't tested it with a U on an f shell, and without a U another choice of orbitals often changes a share by 10 to 60% of itself, and typically moves a centre by 0.1 eV, or by 0.3 for an early metal's d and 0.7 for a metal's p."}, "notes": ["The DFT code projects the states on free atoms' orbitals, made orthogonal by Löwdin's method, and our own script averages over energy, so counts and shares are approximate.", "A shell's centre is the mean energy of the middle 80% of its filled states, over all its element's atoms, and its marks are the means around their 10% and 90% points. Its count includes its share of the bonds, so a formally empty shell has one too.", "Energies are from the valence-band top, and states are counted down to −12 eV, or −17 for Tl 6s, Tl 6p, U 6d and Br 4p. A shell may have gaps between its marks, so its centre is a mean and needn't be a level. Weight in a distant band can pull a mark far out, and the centre too.", "The U lowers the filled states of the shell that it acts on and raises the empty ones, so these figures depend on its size.", "In reality the 5f states of U are much changed by spin–orbit coupling and by correlation, which are left out, so their figures are only a rough guide.", "The shares of the highest filled and the lowest empty state are means over any states that are degenerate with them. Those within 0.3 eV can differ, since a flatter band nearby can outweigh that state.", "The rest of the states lies in shells that aren't named, such as most elements' outer s, or in no orbital, as between the atoms. Most metals' empty p shells aren't projected on, so their neighbours' counts and shares take in part of that weight.", "The d shell of U is wide enough to take in part of the neighbours' states, so its weight in the filled states can be too high.", "These states are calculated without spin–orbit coupling, which would split Br 4p and Tl 6p.", "The remaining notes are on the crystal's structure and ground state.", "The ground state's moments on uranium are the spins alone, without the orbital moments that spin–orbit coupling brings. The real moments on uranium, and their order, may be quite different, or they may vanish.", "In our tests on UO₂, CeO₂ and CeF₃, the gap in r²SCAN+U was about 1 to 3 eV too narrow (against the measured gaps in Chen and Kaltsoyannis, J. Phys. Chem. C 126, 11426, 2022; Lukens et al., Chemical Science, 2023; and Itoh et al., Journal of Luminescence, 2009).", "r²SCAN+U can choose the wrong magnetic order, or give one to a crystal that really has none."], "caution": "The crystal's structure or ground state is in some doubt; see the notes after the results.", "values": {"filled_shells": {"Tl 6s": {"electrons_per_atom": 2.0, "centre_eV": -3.77, "lower_mark_eV": -4.8, "upper_mark_eV": -0.6}, "Tl 6p": {"electrons_per_atom": 0.7, "centre_eV": null, "lower_mark_eV": null, "upper_mark_eV": -0.9}, "Ag 4d": {"electrons_per_atom": 9.9, "centre_eV": -2.0, "lower_mark_eV": -3.1, "upper_mark_eV": -0.6}, "U 6d": {"electrons_per_atom": 2.5, "centre_eV": null, "lower_mark_eV": null, "upper_mark_eV": -2.4}, "U 5f": {"electrons_per_atom": 2.7, "centre_eV": -1.73, "lower_mark_eV": -2.4, "upper_mark_eV": -1.1}, "Br 4p": {"electrons_per_atom": 5.3, "centre_eV": -2.08, "lower_mark_eV": -3.5, "upper_mark_eV": -0.8}}, "shares_within_0.3_eV_of_the_valence_band_top_percent": {"Br 4p": 58, "Ag 4d": 19, "Tl 6s": 12, "U 5f": 3, "Tl 6p": 2, "U 6d": 1, "the rest": 5}, "shares_within_0.3_eV_of_the_conduction_band_bottom_percent": {"U 5f": 71, "Br 4p": 25, "Tl 6p": 1, "Tl 6s": 1, "the rest": 2}, "shares_of_the_highest_filled_state_percent": {"Br 4p": 70, "Tl 6s": 17, "Ag 4d": 10, "Tl 6p": 2, "U 6d": 1, "the rest": 1}, "shares_of_the_lowest_empty_state_percent": {"U 5f": 71, "Br 4p": 25, "Tl 6p": 1, "Ag 4d": 1, "the rest": 2}}, "structure": {"cell": {"a": 6.948, "b": 9.756, "c": 6.919, "beta": 96.4}, "sites": [["Tl", "2i", 0, 0.2279, 0], ["Ag", "1g", 0.5, 0, 0.5], ["U", "1h", 0.5, 0.5, 0.5], ["Br", "2m", 0.2795, 0, 0.1862], ["Br", "2n", 0.2821, 0.5, 0.1514], ["Br", "4o", 0.2748, 0.3002, 0.6243]], "relaxed_in": "r²SCAN+U (U = 1 eV on uranium)", "starting_structure": "a calculated one from the Alexandria database"}, "ground_state": {"method": "r²SCAN+U", "program": "dft", "energy_above_hull_meV_per_atom": 57, "magnetic_order": "antiferromagnetic", "kind_of_order_is_decided_in_this_method": false}, "notes_on_the_results": {"notes": ["Part of Tl 6p lies far down, among the s bands, which pull its lower mark down to −14.1 eV, and can pull its centre too, which comes out at −4.25 eV, so neither is given as a value.", "Part of U 6d lies far down, among the s bands, which pull its lower mark down to −14.6 eV, and can pull its centre too, which comes out at −4.77 eV, so neither is given as a value.", "The remaining notes are on the crystal's structure and ground state.", "The magnetic order is undecided, since the lowest states are too close to rank with confidence.", "The electrons with a U may settle in several states, and this is the lowest that a search found in this cell."]}, "run_times": {"this_property": ["r²SCAN+U single point with density of states (24 atoms, 45 k-points, 200-point k-mesh for the density of states, spin-polarised): 2.8 min on 16 vCPUs (Intel Xeon)."]}}